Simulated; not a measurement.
{"formula": "Cs2OsP2", "space_group": "Ibam", "property": "Mössbauer parameters", "of": {"nucleus": "189Os"}, "method": {"name": "r²SCAN+rVV10", "program": "dft", "known_error": "These runs use's own PAW data, which differ from the ground state's."}, "notes": ["The parameters are for atoms at rest. Velocities are for the γ ray of 36.2 keV. The coupling is eQVzz, for the ground level's tabulated quadrupole moment Q of +860 mb (Stone, IAEA, INDC(NDS)-0833, 2021).", "The isomer shift is against a source of ¹⁸⁹Ir, from the density at the nucleus by a straight line that is fitted to the measured shifts of 5 sites. So few sites, none of them in an alloy, make the known error itself unsure, and three of them are complex ions, which we calculated in salts of our own choice. We haven't compared this nucleus's calculated couplings with measured ones.", "Spin–orbit coupling is left out, which can move the gradients at and beside Os. In our tests it moved some heavy elements' by next to nothing, and Bi's in Bi₂Se₃ by over half."], "values": {"sites": {"Os": {"isomer_shift_mm_per_s": -0.52, "quadrupole_coupling_mm_per_s": -4.49, "Vzz_1e21_V_per_m2": -6.3, "asymmetry": 0.7, "Vzz_axis": "along c"}}}, "structure": {"cell": {"a": 7.746, "b": 13.919, "c": 5.934}, "sites": [["Cs", "8j", 0.1524, 0.3456, 0], ["Os", "4a", 0, 0, 0.25], ["P", "8j", 0.1592, 0.087, 0]], "relaxed_in": "r²SCAN+rVV10", "starting_structure": "a guess, made by putting other elements into another crystal's structure, and relaxing or resizing it with learned potentials"}, "ground_state": {"method": "r²SCAN+rVV10", "program": "dft", "energy_above_hull_meV_per_atom": 64, "magnetic_order": "none"}, "notes_on_the_results": {"notes": ["By Löwdin's projections in the DFT code, Os's d orbitals hold 7.01 electrons, and dxy + dx²−y² − (dxz + dyz)/2 − dz² is +0.15, with z along the axis of Vzz. These counts move charge from anions to cations, so they compare only between sites with like neighbours, and to about 0.03 electron. A positive imbalance makes Vzz more positive, but uneven p orbitals, which aren't counted, often outweigh it."]}, "run_times": {"this_property": ["r²SCAN+rVV10 single point with electric field gradients (10 atoms, 1,176 k-points): 85 s on 4 vCPUs (Intel Xeon).", "r²SCAN+rVV10 single point with electric field gradients on a coarser k-mesh as a check (10 atoms, 648 k-points): 89 s on 4 vCPUs (Intel Xeon).", "r²SCAN+rVV10 single point (10 atoms, 300 k-points): 14 s on 16 vCPUs (Intel Xeon).", "Together these used 15 vCPU-minutes."]}}